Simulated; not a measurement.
{"formula": "V5W3O20", "space_group": "P1", "property": "pair of antisites", "of": {"defect": "V and W on each other's sites", "charge": 0}, "method": {"name": "r²SCAN+U (U = 1 eV on V and 3 eV on W) supercell, relaxed in a fixed cell", "program": "dft", "known_error": "It wasn't checked against measurement; in our tests larger cells changed it by up to 0.52 eV, and may change it by more where the two atoms aren't neighbours or leave their sites."}, "notes": ["Two nearby atoms of unlike elements, from among V and W, were exchanged in a ferromagnetic supercell of 112 atoms that repeats every 10.8 Å, and all atoms were relaxed in the fixed cell.", "Only the neutral defect was calculated, though in a crystal with a gap a charged one may cost less.", "An element's sites are numbered in the order in which the structure lists them.", "The values leave out spin–orbit coupling.", "The remaining notes are on the crystal's structure and ground state.", "r²SCAN+U can choose the wrong magnetic order, or give one to a crystal that really has none.", "A U can give moments to a compound with one d electron that really has none, as it does the metal SrVO₃, and VO₂, whose ions really pair."], "caution": "Some of these results are doubtful; see the notes after them.", "structure": {"cell": {"a": 3.942, "b": 7.429, "c": 12.673, "alpha": 73.14, "beta": 89.31, "gamma": 89.91}, "sites": [["V", "1a", 0, 0, 0], ["V", "1a", 0.0118, 0.5112, 0.9829], ["V", "1a", 0.0206, 0.0081, 0.4862], ["V", "1a", 0.8245, 0.3417, 0.8028], ["V", "1a", 0.8318, 0.8564, 0.2914], ["W", "1a", 0.8414, 0.8564, 0.7863], ["W", "1a", 0.8494, 0.3599, 0.2839], ["W", "1a", 0.9937, 0.5047, 0.5007], ["O", "1a", 0.3986, 0.8546, 0.7892], ["O", "1a", 0.4048, 0.3576, 0.2916], ["O", "1a", 0.4067, 0.0088, 0.9874], ["O", "1a", 0.4238, 0.3529, 0.7936], ["O", "1a", 0.4251, 0.857, 0.29], ["O", "1a", 0.4179, 0.507, 0.9887], ["O", "1a", 0.4264, 0.0067, 0.4909], ["O", "1a", 0.438, 0.5054, 0.4963], ["O", "1a", 0.9097, 0.0988, 0.8083], ["O", "1a", 0.9094, 0.2671, 0.9533], ["O", "1a", 0.915, 0.5886, 0.8207], ["O", "1a", 0.9122, 0.4328, 0.1404], ["O", "1a", 0.9168, 0.7842, 0.9524], ["O", "1a", 0.9157, 0.9225, 0.6413], ["O", "1a", 0.9227, 0.7666, 0.4573], ["O", "1a", 0.9228, 0.2787, 0.4628], ["O", "1a", 0.9239, 0.5837, 0.3253], ["O", "1a", 0.9273, 0.4377, 0.6468], ["O", "1a", 0.9268, 0.9329, 0.1365], ["O", "1a", 0.926, 0.0974, 0.3239]], "relaxed_in": "r²SCAN+U (U = 1 eV on V and 3 eV on W)", "starting_structure": "a calculated one from the Alexandria database"}, "values": {"energy_to_exchange_two_nearby_atoms_eV": -0.08}, "ground_state": {"method": "r²SCAN+U", "program": "dft", "energy_above_hull_meV_per_atom": 26, "magnetic_order": "ferromagnetic", "kind_of_order_is_decided_in_this_method": false}, "notes_on_the_results": {"notes": ["Those differ slightly, which adds to the error of any difference between the runs, and can by itself fail a check.", "The cheapest pair is V1–W1 (3.25 Å), whose exchange takes −0.08 eV. Since that is below zero, the crystal is lower with some atoms exchanged than in this order.", "The mean distance to the atoms that were nearest to each site goes from 1.64 to 1.75 Å with W on V1's site (2 O) and from 1.84 to 1.81 Å with V on W1's site (4 O, which end at 1.63 to 1.98 Å).", "The crystal's gap in r²SCAN+U is 0.65 eV, and the swap leaves no level deep in it, and no free electrons or holes.", "With a U, electrons can settle in several states. Those beside the swap weren't fully searched, and no start moved an electron between atoms, so a lower state may have been missed.", "A learned potential (PET-OMat) finds the crystal itself ready to distort, which may be its own error, so DFT started from the undistorted crystal. Other minima weren't looked for, and one may be lower. Also relaxed: V1–W2 (5.09 Å), 0.01 eV higher; V1–W3 (6.35 Å), 0.25 eV higher; V2–W3 (6.13 Å), 0.29 eV higher; another V2–W3 (6.13 Å), 0.29 eV higher; V2–W2 (3.70 Å), 0.36 eV higher; V4–W1 (3.67 Å), 0.40 eV higher; V4–W1 (3.77 Å), 0.41 eV higher; V3–W1 (3.70 Å), 0.41 eV higher; V3–W2 (3.16 Å), 0.45 eV higher; V5–W2 (3.71 Å), 0.45 eV higher; V4–W3 (3.72 Å), 0.48 eV higher; V3–W3 (3.75 Å), 0.51 eV higher; and 7 more.", "The remaining notes are on the crystal's structure and ground state.", "The magnetic order is undecided, since the lowest states are too close to rank with confidence.", "The gap depends on the order: in r²SCAN+U and on the same k-points, another state, with opposed spins and no net moment, has a gap that is 0.13 eV wider."]}, "run_times": {"this_property": ["The learned potential PET-OMat, relaxations of a supercell with an antisite pair (112 atoms, 20 defect positions): 3.5 min on 16 vCPUs (Intel Xeon).", "r²SCAN+U relaxation in a fixed cell, 18 runs (112 atoms, 8 k-points, spin-polarised): from 3.5 min (9 steps) to 12 min (12 steps) on 16 vCPUs (AMD EPYC), summing to 97 min.", "r²SCAN+U single point, 61 runs (spin-polarised): from 21 s (28 atoms, 32 k-points) to 6.8 min (112 atoms, 36 k-points) on 16 vCPUs (AMD EPYC), summing to 2.1 h.", "r²SCAN+U single point, 7 runs (112 atoms, 8 k-points, spin-polarised): 7.6 to 9.1 min each on 16 vCPUs (AMD EPYC), summing to 57 min.", "Together these used 75 vCPU-hours.", "Its runs, timed or not, include those on the perfect crystal."]}}